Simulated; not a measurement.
{"formula": "AgBi2F11", "space_group": "Ibam", "property": "Bader charges", "method": {"name": "r²SCAN, with Bader's analysis of the density", "program": "our DFT code", "known_error": "In our tests on over 100 crystals, our DFT code's and VASP's mean charges of an element differed by 0.01 e in the median, and by about 0.3 e at most, in perchlorates, where our DFT code's match a calculation with all the electrons."}, "notes": ["Sites are numbered by element in the order of the structure's list, and are given only where an element's atoms differ by 0.05 e or more.", "A Bader charge is not an oxidation state: in a salt it's usually smaller, and in an alloy it also counts how the atoms share the space.", "Our own script averages the atoms' charges, and gives any maximum of the density on a bond between two like atoms of a non-metal or metalloid to those atoms.", "Electrons between the atoms, as in an electride, count as an atom's unless the density has a maximum there.", "The values leave out spin–orbit coupling.", "The remaining notes are on the crystal's structure and ground state.", "r²SCAN puts Cu's and Ag's filled d levels too high, so such a compound's gap is typically 1 to 2 eV too narrow, and can close."], "values": {"mean_charges_e": {"Ag": 1.16, "Bi": 2.94, "F": -0.64}, "charges_of_unlike_sites_e": {"F1": -0.67, "F2": -0.69, "F3": -0.62, "F4": -0.62}, "mean_basin_volumes_Å3": {"Ag": 16.0, "Bi": 12.0, "F": 14.9}}, "structure": {"cell": {"a": 8.09, "b": 10.131, "c": 10.717}, "sites": [["Ag", "4a", 0, 0, 0.25], ["Bi", "8j", 0.1361, 0.315, 0], ["F", "4d", 0.5, 0, 0], ["F", "8j", 0.1335, 0.7106, 0], ["F", "16k", 0.0924, 0.1787, 0.1353], ["F", "16k", 0.2508, 0.4194, 0.1353]], "relaxed_in": "r²SCAN", "starting_structure": "a calculated one from the Alexandria database"}, "ground_state": {"method": "r²SCAN", "program": "our DFT code", "energy_above_hull_meV_per_atom": 49, "magnetic_order": "none"}, "notes_on_the_results": {"notes": ["The basins leave out 7% of the cell, where the density is under 0.001 electrons per bohr³.", "The remaining notes are on the crystal's structure and ground state.", "Spin–orbit coupling takes the ground state's density of states at the Fermi level from 0.13 to 0.17 per eV per atom."]}, "run_times": {"this_property": ["Our DFT code, r²SCAN single point with Bader charges (28 atoms, 6×6×6 k-mesh): 32 s on 16 vCPUs (Intel Xeon)."]}}